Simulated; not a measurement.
{"formula": "PH4Br", "space_group": "P4/nmm", "property": "lattice thermal conductivity", "of": {"temperature_K": 600}, "method": {"name": "the phonons' Boltzmann equation with three-phonon, four-phonon and isotope scattering, and wave-like tunnelling between branches, on forces from r²SCAN+rVV10", "program": "The DFT code, phono3py 4.13 and FourPhonon 1.3, with our own scripts for the force constants", "known_error": "In our tests near 300 K, some in PBEsol, crystals that were too anharmonic for this method or had imaginary modes came out at 0.3 to 4 times the measured value."}, "notes": ["The crystal is taken as perfectly ordered, and any mixing of its elements on one kind of site, as in a solid solution, would usually lower the conductivity, and greatly if their masses differ widely.", "Wavevectors q are in the reciprocal axes of the conventional cell.", "The remaining notes are on the crystal's structure and ground state.", "In a crystal of molecules, the gap in r²SCAN+rVV10 was typically 35 to 45% narrower than by G₀W₀ in our tests."], "caution": "Some of these results are doubtful; see the notes after them.", "values": {"conductivity_W_per_m_K": null}, "structure": {"origin_choice": 2, "cell": {"a": 5.921, "c": 4.353}, "sites": [["P", "2a", 0.75, 0.25, 0], ["H", "8i", 0.25, 0.5579, 0.1895], ["Br", "2c", 0.25, 0.25, 0.6145]], "relaxed_in": "r²SCAN+rVV10", "starting_structure": "a calculated one from the Materials Project"}, "ground_state": {"method": "r²SCAN+rVV10", "program": "dft", "energy_above_hull_meV_per_atom": 0, "magnetic_order": "none"}, "notes_on_the_results": {"notes": ["The conductivity isn't settled, since the calculation gives its phonons a mean width of 27.0% of their frequencies, counting none as over 100%, which is too wide for the method, whose limit is 8%. That width may be the method's error, since the crystal has stiff bonds, with phonons up to 2472 cm⁻¹, and where such bonds swing, as in a molecular ion, this method can overstate four-phonon scattering. Without four-phonon scattering, whose calculated rates are unsure once they are so high, the mean width would be 2.7%. The fitted force constants give no imaginary phonon.", "Much of the heat would pass by tunnelling between modes, which this method overestimates in a crystal of weakly bound layers, chains or molecules. The solution itself came to 2.43 W/(m K), as a mean over directions. That and the figures below may be far off, and count as no values. In our tests, crystals that were too anharmonic mostly came out at 0.4 to 0.9 times their measured conductivities, but CuI at 4 times. The force constants were fitted to the forces in 76 randomly displaced supercells, with Born charges found by perturbation theory with r²SCAN.", "By direction, the solution came to 2.44 W/(m K) in the plane of a and b, and 2.43 along c. The lowest isn't settled, since much of it is tunnelling between modes, which this method overestimates across weakly bound layers or chains. The middle principal value, 2.44, may be too high, since 71% of it is tunnelling between modes, which this method overestimates across weakly bound chains or molecules.", "The heat capacity is 2.23 MJ/(m³ K). In displacements as large as classical thermal motion's, the cubic forces are 27% of the harmonic ones. The strongest bonds set that figure, which says little of a loosely held atom. Over all the modes, most of which carry little heat, the phonons' widths are on average 27.0% of their frequencies, and would be 2.7% without four-phonon scattering. Four-phonon collisions make 25% of the scattering of those that carry the heat.", "Half of the heat is carried by phonons below 49 cm⁻¹, and nine tenths below 105, in a spectrum that reaches 2472 and whose widest gap runs from 1110 to 2372. Half is carried by free paths of over 3.8 nm, in modes that hold 1.9% of the heat capacity. Half is carried by phonons that are faster than 1.8 km/s, and half by those that live longer than 1.9 ps. These medians follow whichever modes still carry the heat, so more scattering can raise them.", "By frequency, in steps of 20 cm⁻¹ from zero, the shares of the heat are 10, 29, 23, 18, 7, 5 and 3%, with 4% above 140. By branch, counted from the lowest at each wavevector, the first 6 carry 32, 17, 22, 7, 6 and 4%, and the other 30 together 12%.", "These are the 8 modes with the largest shares of the heat on this mesh of 891 wavevectors, each with its number of equivalent wavevectors, its frequency, speed and lifetime, and their joint share: branch 3 at q = (1/9, 1/9, 0), ×4, 31 cm⁻¹, 3.4 km/s, 14 ps, 4.5%; branch 1 at q = (1/9, 0, 0), ×4, 11 cm⁻¹, 1.8 km/s, 43 ps, 4.2%; branch 3 at q = (0, 0, 1/11), ×2, 25 cm⁻¹, 3.6 km/s, 12 ps, 2.9%; branch 3 at q = (1/9, 0, 0), ×4, 24 cm⁻¹, 3.7 km/s, 5.9 ps, 2.5%; branch 3 at q = (1/9, 0, 1/11), ×8, 37 cm⁻¹, 3.7 km/s, 2.8 ps, 2.3%; branch 1 at q = (1/9, 1/9, 1/11), ×8, 20 cm⁻¹, 1.8 km/s, 12 ps, 2.0%; branch 2 at q = (1/9, 0, 1/11), ×8, 20 cm⁻¹, 2.2 km/s, 6.7 ps, 1.9%; branch 1 at q = (1/9, 0, 1/11), ×8, 18 cm⁻¹, 1.9 km/s, 9.0 ps, 1.8%. The modes nearest Γ also stand for the longer waves that the mesh misses, so their shares, and those of the lowest frequencies, depend on the mesh. The four-phonon rates are sampled at random, so the lifetime and share of a mode that is scattered mostly that way can be far off.", "It would be 21% higher without four-phonon scattering, the same with one isotope of each element, and 1% lower by relaxation times, which treat every collision as resisting the flow. Tunnelling between modes gives 72% of it, or 1.7 W/(m K), which is left out of the shares of the heat above. Our own correction for the longest sound waves, which phono3py's mesh samples poorly, gives 3% of the conductivity. In grains of 100 nm, whose walls scatter every phonon, it is 2.36 W/(m K), or 97% as much. That includes 1.7 W/(m K) of tunnelling, which was calculated again with the walls' scattering added to the modes' widths. Of the heat in those grains, tunnelling aside, half is carried below 54 cm⁻¹ and nine tenths below 109, and the lowest three branches carry 68%. Tunnelling isn't calculated again for the mean values without four-phonon scattering and with one isotope of each element, but is held at 1.7 W/(m K).", "By the fitted force constants, the lowest optical mode at Γ is 62 cm⁻¹, moving the atoms mostly perpendicular to c, with 90% of its kinetic energy on Br; and the lowest mode of the waves that double the cell, at X, is 46 cm⁻¹, moving the atoms mostly perpendicular to c, with 81% of its kinetic energy on Br and 16% on P. A mode can be low because its atoms are heavy, so these shares needn't show which atom is held most loosely.", "At 600 K its phonons are strongly damped. Heat then also shifts their frequencies, which is left out, and can change the value by a third or more. The widths and the four-phonon share may be too high, and the conductivity too low, since the crystal has stiff bonds, with phonons up to 2472 cm⁻¹, and where such bonds swing, as in a molecular ion, this method can overstate four-phonon scattering. Hydrogen's zero-point motion is large, and its effect on the force constants is left out. In our test, r²SCAN gave LiH 1.5 times its measured conductivity, and NaH 3 times a pressed pellet's.", "A separate calculation of its harmonic spectrum, by frozen waves, found no imaginary mode at its own wavevectors."]}, "run_times": {"this_property": ["Drawing of randomly displaced supercells: 1 s on 4 vCPUs (AMD EPYC).", "r²SCAN+rVV10 single point, 50 runs: from 4 s (48 atoms, 2×2×2 k-mesh) to 13 s (60 atoms, 4 k-points) on 16 vCPUs, summing to 5.5 min.", "r²SCAN+rVV10 single point, 30 runs: from 7 s (36 atoms, 2×2×2 k-mesh) to 16 s (48 atoms, 4 k-points) on 4 vCPUs (Intel Xeon), summing to 5.5 min.", "r²SCAN DFPT permittivity and Born charges with their ground state (12 atoms, 54 k-points, further k-points of its own for the field's response): 26 s on 4 vCPUs (Intel Xeon).", "phono3py and FourPhonon, phonon Boltzmann transport with three-phonon scattering and randomly sampled four-phonon processes, after a fit of force constants to given forces (12 atoms, 891 three-phonon q-points): 3.0 min on 16 vCPUs (AMD EPYC).", "Together these used 2.7 vCPU-hours."]}}